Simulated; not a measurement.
{"molecule": "Hf(vinyl)(OMe)3", "what": "How trimethoxo(vinyl)hafnium ionises, takes up an electron and breaks into ions, in the gas", "formula": "C5H12HfO3", "ligands": {"vinyl": "vinyl", "OMe": "methoxo"}, "about": "Each species is calculated as one molecule in vacuum, in its lowest form found. Molecules are chosen to fill series, and some have never been made.", "series": ["The ions of M(vinyl)(OMe)3, in the gas", "The ions of Hf(OMe)3X, in the gas", "The ions of Hf(vinyl)X3, in the gas", "The ions of Hf(vinyl)₄₋ₙ(OMe)ₙ, in the gas", "Ions by the loss of vinyl from M(vinyl)(OMe)3, in the gas", "Ions by the loss of X from Hf(OMe)3X, in the gas", "Ions by the loss of vinyl from Hf(vinyl)X3, in the gas", "Ions by the loss of OMe from M(vinyl)(OMe)3, in the gas", "Ions by the loss of OMe from Hf(OMe)3X, in the gas", "Ions by the loss of X from Hf(vinyl)X3, in the gas"], "method": {"program": "PySCF 2.15.1, with density fitting. Our own code converges most of its orbitals, by direct minimisation, moves the atoms, and does some of its sums in a faster order.", "structures": "Relaxed in ωB97X-D3(BJ) and def2-TZVP (def2-SVP on C and H past 12 atoms), with core potentials beyond Kr, and with diffuse s and p functions for an anion. Differences of its forces gave the harmonic vibrations. Hirshfeld's charges and spins rest on spherical, spin-restricted Hartree–Fock atoms in their ground configurations, with fractional fillings.", "search": "A neutral's shapes, conformers and spins were searched with the learned potential OrbMol-v2, and then with DFT. Each ion was relaxed in its likely spins, first in def2-SVP, from the neutral's structure, from forms that the potential proposed and, with up to 8 atoms, from stretched and bent ones. It's the lowest form that any start reached, even if its bonds changed. Other isomers weren't searched for, and may lie lower.", "energies": "Differences of single points on those structures, with all electrons and scalar relativity (X2C), in x2c-TZVPPall with diffuse s, p and d functions (on H, x2c-TZVPall with a diffuse s). Each electronic state is the lowest found in ωB97X-D3(BJ), and the other methods start from it. Open shells are unrestricted, and so is a singlet where that was found to lower it. The main method is ωB97M-V, whose VV10 term is added after convergence, and B2GP-PLYP is a double hybrid. Each species has the spin that is lowest in ωB97M-V, unless all three other functionals put another lower. PBE0, and r²SCAN more so, tend to spread a hole or an extra electron too widely, which makes such ions too stable. An anion counts only if it holds its electron, in ωB97M-V and at its own structure, since the energy of one that doesn't depends on the basis.", "shared_terms": "Every method's value includes the same spin–orbit shift, from two-component X2C with Boettger's screening, in a split-valence basis, with 30% exact and 70% non-collinear Slater exchange, whose spin part is scaled where a transition metal's spin would otherwise change. In tests that scaling itself lowered a state by up to 0.14 eV (2% of an ionisation energy), and which states had it isn't recorded. The shift can also miss much of a degenerate level's lowering, which matters most in small radicals of heavy metals. Adiabatic values and thresholds are for 0 K, with the same unscaled zero-point energies. Vertical ones have none. An affinity is positive where the anion lies below the neutral.", "neutrals_whose_search_was_refined_in_PBE0-D3(BJ)_in_dft": ["Hf(vinyl)(OMe)3", "Hf(OMe)3", "C2H3", "OCH3"]}, "checks_against_measurements": ["On 24 measured vertical ionisation energies of transition metals' compounds (d⁰ and d¹⁰ halides and oxides, metallocenes and two carbonyls), ωB97M-V is off by a mean of 0.22 eV (2.3%), which passes the limit of 5% that was set beforehand, as do its trends. It had no case like this one, so this counts as unchecked.", "On 23 measured adiabatic ionisation energies of transition metals' compounds (small oxides, carbonyls, Cp compounds and three monofluorides), ωB97M-V is off by a mean of 0.22 eV (2.9%), which passes the limit of 5% that was set beforehand, as do its trends. It had no case like this one, so this counts as unchecked.", "On 36 measured adiabatic electron affinities of transition metals' compounds (mostly oxides and carbonyls, with only two halides), ωB97M-V is off by a mean of 0.20 eV (9.8%), which passes the limit of 12% that was set beforehand, as do its trends. It had no case like this one, so this counts as unchecked.", "On 14 measured vertical detachment energies (two thirds of them of metal halides' closed-shell anions), ωB97M-V is off by a mean of 0.13 eV (2.7%), but that is too few to judge. It gave no value for 1 more. Its mean signed error is -2.0%, and its largest is 0.22 eV. Its differences between related molecules are 17% off, and 5 of the 5 that are clearly not zero have the right sign. The other methods' mean errors are PBE0-D3(BJ) 11.1% on 14, r²SCAN-D4 15.0% on 14, B2GP-PLYP-D3(BJ) 5.4% on 14, CCSD(T) 1.2% on 14.", "On 16 measured thresholds of dissociative ionisation (of halomethanes, three hydrides and three carbonyls), ωB97M-V is off by a mean of 0.25 eV (2.1%), which passes the limit of 3% that was set beforehand, as do its trends. It had no case like this one, so this counts as unchecked.", "Vertical affinities and the other thresholds have no check of their own."], "check_of_the_search": "120 of these molecules, of up to 25 atoms, were drawn at random and calculated again from other starts, with twice the search. Of 63 main-group ones, 59 kept their ionisation energies and adiabatic affinity within 0.05 eV (about 0.5% of an ionisation energy), and in 1 a value changed by over 0.2 eV or only one search found the ion. Of 57 with a transition metal, 54 kept their ionisation energies and adiabatic affinity within 0.05 eV (about 0.5% of an ionisation energy), and in none a value changed by over 0.2 eV or only one search found the ion.", "check_in_a_second_code": "Psi4 1.11 repeated ωB97M-V's single points for 56 small molecules drawn at random, from its own first guess and with no search for the electronic state. Of 99 adiabatic ionisation energies and affinities, 88 agree within 0.02 eV (about 0.2% of an ionisation energy, or 1% of an affinity), and 9 differ by over 0.1 eV. In 8 of those Psi4's total energies are the higher, as they would be if it stopped in a higher state. The median difference is 0.3 meV. ", "ionisation": {"vertical_ionisation_energy": {"eV": {"ωB97M-V": 9.31, "PBE0-D3(BJ)": 8.98, "r²SCAN-D4": 8.6, "B2GP-PLYP-D3(BJ)": 9.2}, "agreement": "They agree on its sign, and span 0.71 eV (8% of ωB97M-V's).", "of_which_eV": {"spin–orbit": -0.01}}, "adiabatic_ionisation_energy": {"eV": {"ωB97M-V": 8.21, "PBE0-D3(BJ)": 8.08, "r²SCAN-D4": 7.94, "B2GP-PLYP-D3(BJ)": 8.13}, "agreement": "They agree on its sign, and span 0.27 eV (3% of ωB97M-V's).", "of_which_eV": {"zero-point": -0.03, "spin–orbit": 0.01}}, "the_ion's_relaxation_from_the_neutral's_structure_in_ωB97M-V_eV": -1.08, "the_orbital_that_is_emptied_in_ωB97M-V": {"percent_on": {"C 2p": 57, "H 1s": 16, "Hf 5d": 8, "O 2p": 5, "C 2s": 5, "Hf 6s": 4}, "rms_radius_Å": 1.6, "without_that_electron_it_is_a": "doublet"}}, "attachment": {"adiabatic_electron_affinity": {"eV": {"ωB97M-V": -0.62, "PBE0-D3(BJ)": -0.48, "r²SCAN-D4": -0.4, "B2GP-PLYP-D3(BJ)": -0.6}, "agreement": "They agree on its sign, and span 0.22 eV (35% of ωB97M-V's).", "of_which_eV": {"zero-point": 0.06, "spin–orbit": -0.04}}, "anion's_vertical_detachment_energy": {"eV": {"ωB97M-V": 0.47, "PBE0-D3(BJ)": 0.58, "r²SCAN-D4": 0.63, "B2GP-PLYP-D3(BJ)": 0.47}, "agreement": "They agree on its sign, and span 0.16 eV (34% of ωB97M-V's).", "of_which_eV": {"spin–orbit": 0.0}}, "the_extra_electron's_orbital_in_the_relaxed_anion_in_ωB97M-V": {"percent_on": {"Hf 5d": 39, "Hf 6s": 26, "C 2p": 6, "beyond the free atoms' filled and partly filled shells": 21}, "rms_radius_Å": 2.5, "without_that_electron_it_is_a": "singlet"}, "notes": ["At the neutral's structure, Hf(vinyl)(OMe)3⁻ isn't bound in these calculations, so no vertical affinity is given.", "In ωB97M-V the anion lies above the neutral and a free electron, so it's at best metastable."]}, "breaking": {"a_threshold_is": "The least energy that an electron has to bring, for two parts at rest in their lowest forms. An ion can appear later than that, since no barrier or rate of breaking is calculated, and attachment happens only at the molecule's resonances, which aren't calculated either. A negative threshold means that the step gives out energy. To break a bond into neutrals or an ion pair, an electron usually has to excite the molecule first, which can take several eV more than the energy given. Only the breaks that are listed were calculated, and another, such as one within a ligand or the loss of H2 or HX, may need less.", "breaks": [{"parts": [{"species": "Hf(OMe)3", "name": "trimethoxohafnium", "spins": {"Hf(OMe)3": "doublet", "Hf(OMe)3⁺": "singlet", "Hf(OMe)3⁻": "singlet"}, "in_ωB97M-V_eV": {"adiabatic ionisation energy": 5.93, "adiabatic electron affinity": 0.34}}, {"species": "C2H3", "name": "vinyl radical", "spins": {"C2H3": "doublet", "C2H3⁺": "singlet", "C2H3⁻": "singlet"}, "in_ωB97M-V_eV": {"adiabatic ionisation energy": 8.45, "adiabatic electron affinity": 0.7}}], "thresholds": [{"bond dissociation energy at 0 K": "Hf(vinyl)(OMe)3 → Hf(OMe)3 + C2H3", "eV": {"ωB97M-V": 3.78, "PBE0-D3(BJ)": 3.61, "r²SCAN-D4": 3.48, "B2GP-PLYP-D3(BJ)": 3.77}, "agreement": "They agree on its sign, and span 0.30 eV (8% of ωB97M-V's).", "of_which_eV": {"zero-point": -0.13, "spin–orbit": 0.06}}, {"dissociative ionisation": "e⁻ + Hf(vinyl)(OMe)3 → Hf(OMe)3⁺ + C2H3 + 2 e⁻", "eV": {"ωB97M-V": 9.72, "PBE0-D3(BJ)": 9.58, "r²SCAN-D4": 9.47, "B2GP-PLYP-D3(BJ)": 9.67}, "agreement": "They agree on its sign, and span 0.25 eV (3% of ωB97M-V's).", "of_which_eV": {"zero-point": -0.08, "spin–orbit": 0.02}, "dissociation_energy_of_Hf(vinyl)(OMe)3⁺_into_these_in_ωB97M-V_eV": 1.51}, {"dissociative ionisation": "e⁻ + Hf(vinyl)(OMe)3 → Hf(OMe)3 + C2H3⁺ + 2 e⁻", "eV": {"ωB97M-V": 12.24, "PBE0-D3(BJ)": 12.31, "r²SCAN-D4": 12.23, "B2GP-PLYP-D3(BJ)": 12.35}, "agreement": "They agree on its sign, and span 0.12 eV (1% of ωB97M-V's).", "of_which_eV": {"zero-point": -0.18, "spin–orbit": 0.06}, "dissociation_energy_of_Hf(vinyl)(OMe)3⁺_into_these_in_ωB97M-V_eV": 4.02}, {"dissociative attachment": "e⁻ + Hf(vinyl)(OMe)3 → Hf(OMe)3⁻ + C2H3", "eV": {"ωB97M-V": 3.45, "PBE0-D3(BJ)": 3.33, "r²SCAN-D4": 3.25, "B2GP-PLYP-D3(BJ)": 3.41}, "agreement": "They agree on its sign, and span 0.20 eV (6% of ωB97M-V's).", "of_which_eV": {"zero-point": -0.2, "spin–orbit": 0.06}, "dissociation_energy_of_Hf(vinyl)(OMe)3⁻_into_these_in_ωB97M-V_eV": 2.83}, {"dissociative attachment": "e⁻ + Hf(vinyl)(OMe)3 → Hf(OMe)3 + C2H3⁻", "eV": {"ωB97M-V": 3.08, "PBE0-D3(BJ)": 3.09, "r²SCAN-D4": 3.01, "B2GP-PLYP-D3(BJ)": 3.17}, "agreement": "They agree on its sign, and span 0.16 eV (5% of ωB97M-V's).", "of_which_eV": {"zero-point": -0.15, "spin–orbit": 0.06}, "dissociation_energy_of_Hf(vinyl)(OMe)3⁻_into_these_in_ωB97M-V_eV": 2.47}, {"ion pair": "e⁻ + Hf(vinyl)(OMe)3 → Hf(OMe)3⁺ + C2H3⁻ + e⁻", "eV": {"ωB97M-V": 9.02, "PBE0-D3(BJ)": 9.06, "r²SCAN-D4": 9.01, "B2GP-PLYP-D3(BJ)": 9.07}, "agreement": "They agree on its sign, and span 0.06 eV (1% of ωB97M-V's).", "of_which_eV": {"zero-point": -0.1, "spin–orbit": 0.02}}]}, {"parts": [{"species": "Hf(vinyl)(OMe)2", "name": "dimethoxo(vinyl)hafnium", "spins": {"Hf(vinyl)(OMe)2": "doublet", "Hf(vinyl)(OMe)2⁺": "singlet", "Hf(vinyl)(OMe)2⁻": "singlet"}, "in_ωB97M-V_eV": {"adiabatic ionisation energy": 5.71, "adiabatic electron affinity": 0.26}, "notes": ["Hf(vinyl)(OMe)2 has 1 further Hf–C contact at a bonding distance (2.62 Å)."]}, {"species": "OCH3", "name": "methoxy radical", "spins": {"OCH3": "doublet", "OCH3⁺": "singlet", "OCH3⁻": "singlet"}, "in_ωB97M-V_eV": {"adiabatic ionisation energy, to OCH3⁺ (rearranged)": 7.17, "adiabatic electron affinity": 1.46}, "notes": ["OCH3⁺ has 1 stretched or broken C–H bond (1.89 Å) and 1 new O–H contact at a bonding distance (0.98 Å).", "In the search's def2-SVP, the lowest form with the neutral's bonds is a triplet 3.5 eV higher, which may not be a minimum."]}], "thresholds": [{"bond dissociation energy at 0 K": "Hf(vinyl)(OMe)3 → Hf(vinyl)(OMe)2 + OCH3", "eV": {"ωB97M-V": 5.26, "PBE0-D3(BJ)": 5.06, "r²SCAN-D4": 5.02, "B2GP-PLYP-D3(BJ)": 5.37}, "agreement": "They agree on its sign, and span 0.35 eV (7% of ωB97M-V's).", "of_which_eV": {"zero-point": -0.15, "spin–orbit": 0.04}}, {"dissociative ionisation": "e⁻ + Hf(vinyl)(OMe)3 → Hf(vinyl)(OMe)2⁺ + OCH3 + 2 e⁻", "eV": {"ωB97M-V": 10.97, "PBE0-D3(BJ)": 10.8, "r²SCAN-D4": 10.78, "B2GP-PLYP-D3(BJ)": 11.05}, "agreement": "They agree on its sign, and span 0.27 eV (2% of ωB97M-V's).", "of_which_eV": {"zero-point": -0.11, "spin–orbit": 0.01}, "dissociation_energy_of_Hf(vinyl)(OMe)3⁺_into_these_in_ωB97M-V_eV": 2.76}, {"dissociative ionisation": "e⁻ + Hf(vinyl)(OMe)3 → Hf(vinyl)(OMe)2 + OCH3⁺ (rearranged) + 2 e⁻", "eV": {"ωB97M-V": 12.44, "PBE0-D3(BJ)": 12.42, "r²SCAN-D4": 12.46, "B2GP-PLYP-D3(BJ)": 12.54}, "agreement": "They agree on its sign, and span 0.12 eV (1% of ωB97M-V's).", "of_which_eV": {"zero-point": -0.04, "spin–orbit": 0.04}, "dissociation_energy_of_Hf(vinyl)(OMe)3⁺_into_these_in_ωB97M-V_eV": 4.22}, {"dissociative attachment": "e⁻ + Hf(vinyl)(OMe)3 → Hf(vinyl)(OMe)2⁻ + OCH3", "eV": {"ωB97M-V": 5.0, "PBE0-D3(BJ)": 4.86, "r²SCAN-D4": 4.9, "B2GP-PLYP-D3(BJ)": 5.05}, "agreement": "They agree on its sign, and span 0.19 eV (4% of ωB97M-V's).", "of_which_eV": {"zero-point": -0.2, "spin–orbit": 0.06}, "dissociation_energy_of_Hf(vinyl)(OMe)3⁻_into_these_in_ωB97M-V_eV": 4.38}, {"dissociative attachment": "e⁻ + Hf(vinyl)(OMe)3 → Hf(vinyl)(OMe)2 + OCH3⁻", "eV": {"ωB97M-V": 3.8, "PBE0-D3(BJ)": 3.68, "r²SCAN-D4": 3.64, "B2GP-PLYP-D3(BJ)": 3.87}, "agreement": "They agree on its sign, and span 0.23 eV (6% of ωB97M-V's).", "of_which_eV": {"zero-point": -0.18, "spin–orbit": 0.04}, "dissociation_energy_of_Hf(vinyl)(OMe)3⁻_into_these_in_ωB97M-V_eV": 3.18}, {"ion pair": "e⁻ + Hf(vinyl)(OMe)3 → Hf(vinyl)(OMe)2⁺ + OCH3⁻ + e⁻", "eV": {"ωB97M-V": 9.51, "PBE0-D3(BJ)": 9.43, "r²SCAN-D4": 9.39, "B2GP-PLYP-D3(BJ)": 9.55}, "agreement": "They agree on its sign, and span 0.16 eV (2% of ωB97M-V's).", "of_which_eV": {"zero-point": -0.14, "spin–orbit": 0.01}}]}], "notes": ["In ωB97M-V the lowest dissociative ionisation here is e⁻ + Hf(vinyl)(OMe)3 → Hf(OMe)3⁺ + C2H3 + 2 e⁻, at 9.72 eV. It's the lowest in the other methods too.", "In ωB97M-V the lowest dissociative attachment here is e⁻ + Hf(vinyl)(OMe)3 → Hf(OMe)3 + C2H3⁻, at 3.08 eV. It's the lowest in the other methods too."]}, "structures": [{"species": "Hf(vinyl)(OMe)3", "spin": "singlet", "in_ωB97X-D3(BJ)": {"parts": [{"part": "Hf", "count": 1, "Hirshfeld_charge_e": 0.83}, {"part": "vinyl", "count": 1, "distances_Å": {"Hf–C": 2.234}, "Hirshfeld_charge_e": -0.22}, {"part": "OMe", "count": 3, "distances_Å": {"Hf–O": 1.926}, "Hirshfeld_charge_e": -0.2}], "angles_degrees": {"C–Hf–O": [105, 107], "O–Hf–O": [112, 113]}, "zero_point_energy_eV": 4.515, "atoms_Å": "Hf 0.000 0.000 0.000; C -2.251 -1.227 1.786; C -1.223 -0.361 1.835; H -2.892 -1.452 2.651; H -2.512 -1.768 0.864; H -1.056 0.120 2.812; C -1.293 -1.901 -2.394; O -0.791 -1.123 -1.351; H -1.629 -1.266 -3.232; H -0.524 -2.597 -2.773; H -2.156 -2.498 -2.048; C 3.146 -0.851 0.620; O 1.810 -0.500 0.426; H 3.803 0.031 0.520; H 3.466 -1.606 -0.120; H 3.291 -1.276 1.628; C -0.195 3.214 -0.800; O -0.141 1.877 -0.407; H 0.809 3.674 -0.768; H -0.585 3.307 -1.829; H -0.858 3.787 -0.128"}}, {"species": "Hf(vinyl)(OMe)3⁺", "spin": "doublet", "⟨S²⟩_in_ωB97M-V": 0.75, "starts_relaxed": {"by the learned potential": 40, "by DFT": 3}, "in_ωB97X-D3(BJ)": {"parts": [{"part": "Hf", "count": 1, "Hirshfeld_charge_e": 0.92, "Hirshfeld_spin": 0.08}, {"part": "vinyl", "count": 1, "distances_Å": {"Hf–C": 2.444}, "Hirshfeld_charge_e": 0.42, "Hirshfeld_spin": 0.89}, {"part": "OMe", "count": 3, "distances_Å": {"Hf–O": 1.898}, "Hirshfeld_charge_e": -0.12, "Hirshfeld_spin": 0.01}], "angles_degrees": {"C–Hf–O": [103, 104, 106], "O–Hf–O": [114]}, "zero_point_energy_eV": 4.483, "atoms_Å": "Hf 0.000 0.000 0.000; C -2.053 -1.275 1.746; C -1.316 -0.215 2.048; H -1.986 -2.195 2.355; H -2.723 -1.315 0.875; H -0.807 0.160 2.946; C -1.246 -1.919 -2.375; O -0.826 -1.156 -1.258; H -1.498 -1.251 -3.212; H -0.445 -2.607 -2.683; H -2.138 -2.505 -2.105; C 3.097 -0.869 0.716; O 1.732 -0.540 0.534; H 3.721 0.025 0.571; H 3.395 -1.644 -0.005; H 3.247 -1.251 1.737; C -0.102 3.173 -0.890; O -0.139 1.835 -0.428; H 0.931 3.551 -0.861; H -0.481 3.224 -1.921; H -0.734 3.800 -0.243"}}, {"species": "Hf(vinyl)(OMe)3⁻", "spin": "doublet", "⟨S²⟩_in_ωB97M-V": 0.75, "starts_relaxed": {"by the learned potential": 40, "by DFT": 3}, "in_ωB97X-D3(BJ)": {"parts": [{"part": "Hf", "count": 1, "Hirshfeld_charge_e": 0.46, "Hirshfeld_spin": 0.74}, {"part": "vinyl", "count": 1, "distances_Å": {"Hf–C": 2.292}, "Hirshfeld_charge_e": -0.38, "Hirshfeld_spin": 0.05}, {"part": "OMe", "count": 2, "distances_Å": {"Hf–O": 1.986}, "Hirshfeld_charge_e": -0.36, "Hirshfeld_spin": 0.09}, {"part": "OMe", "count": 1, "distances_Å": {"Hf–O": 1.99}, "Hirshfeld_charge_e": -0.33, "Hirshfeld_spin": 0.03}], "angles_degrees": {"C–Hf–O": [92, 116], "O–Hf–O": [96, 100, 160]}, "zero_point_energy_eV": 4.454, "atoms_Å": "Hf 0.000 0.000 0.000; C -2.459 -1.989 0.773; C -1.392 -1.321 1.253; H -2.732 -1.934 -0.290; H -3.117 -2.619 1.396; H -1.221 -1.452 2.339; C -1.244 -1.062 -2.870; O -0.989 -0.442 -1.664; H -0.307 -1.351 -3.389; H -1.845 -1.986 -2.735; H -1.813 -0.398 -3.554; C 2.595 -0.297 2.041; O 1.406 -0.038 1.394; H 3.372 -0.664 1.340; H 2.470 -1.069 2.830; H 2.995 0.614 2.533; C -1.259 2.744 -0.768; O -0.400 1.949 -0.013; H -0.730 3.636 -1.160; H -1.683 2.196 -1.632; H -2.109 3.109 -0.154"}}], "run_times": ["ωB97X-D3(BJ) relaxations of a neutral species, with its vibrations, and its single points in four functionals and with spin–orbit coupling, and its ions at that structure, its Hartree–Fock orbitals and its dipole in small fields, in PySCF (21 atoms): 818 s on 16 vCPUs (Intel Xeon).", "search over the ions' shapes, conformers and spins, with the learned potential OrbMol-v2, 5 runs (5 to 21 atoms): 34 to 169 s each on 4 vCPUs (AMD EPYC).", "ωB97X-D3(BJ) relaxations of a cation, with its vibrations, and its single points in four functionals and with spin–orbit coupling, in PySCF (21 atoms): 936 s on 16 vCPUs (AMD EPYC).", "ωB97X-D3(BJ) relaxations of an anion, with its vibrations, and its single points in four functionals and with spin–orbit coupling, in PySCF (21 atoms): 1,750 s on 16 vCPUs (Intel Xeon).", "ωB97X-D3(BJ) relaxations of a neutral species, with its vibrations, and its single points in four functionals and with spin–orbit coupling, and its ions at that structure, its Hartree–Fock orbitals and its dipole in small fields, in PySCF, 2 runs (16 atoms): 1,121 to 1,681 s each on 8 vCPUs (AMD EPYC).", "ωB97X-D3(BJ) relaxations of a cation, with its vibrations, and its single points in four functionals and with spin–orbit coupling, in PySCF, 2 runs (16 atoms): 555 to 788 s each on 8 vCPUs (AMD EPYC, Intel Xeon).", "ωB97X-D3(BJ) relaxations of an anion, with its vibrations, and its single points in four functionals and with spin–orbit coupling, in PySCF, 2 runs (16 atoms): 1,089 to 1,238 s each on 8 vCPUs (AMD EPYC).", "ωB97X-D3(BJ) relaxations of a neutral species, with its vibrations, and its single points in four functionals and with spin–orbit coupling, and its ions at that structure, its Hartree–Fock orbitals and its dipole in small fields, in PySCF, 2 runs (5 atoms): 64 to 86 s each on 4 vCPUs (AMD EPYC).", "ωB97X-D3(BJ) relaxations of a cation, with its vibrations, and its single points in four functionals and with spin–orbit coupling, in PySCF, 2 runs (5 atoms): 48 to 71 s each on 4 vCPUs (AMD EPYC).", "ωB97X-D3(BJ) relaxations of an anion, with its vibrations, and its single points in four functionals and with spin–orbit coupling, in PySCF, 2 runs (5 atoms): 56 to 70 s each on 4 vCPUs (AMD EPYC).", "search over shapes, conformers and spins, with the learned potential OrbMol-v2 (16 atoms): 49 s on 4 vCPUs (AMD EPYC)."]}